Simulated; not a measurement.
{"film": "amorphous In–Zn oxide (In:Zn = 2:1)", "defect": "one added H", "method": "Plane-wave PAW DFT in VASP 6.6.1, with the potentials In_d, Ga_d_GW, Zn, O and H, at 450 eV, in a periodic amorphous cell of about 72 metal atoms, made self-consistent at the one k-point (¼, ¼, ¼). Each run begins with a rough one in PBEsol, which in a charged cell gives a BRMIX warning, as it starts from neutral atoms. Every run is a single point at a structure that r²SCAN relaxed in our DFT code, in a cell that a learned potential had quenched. A defect's structure is a minimum from a search about one site. It needn't be the lowest there, nor its charge the stable one. The cell has one defect for about 100 O, and a uniform background cancels any charge. Its O are matched to the perfect film's by the least movement, which also names any vacant site, and a distance from the defect is from the nearest of that site and its H. r²SCAN and LAK are meta-GGAs, and HSE06 is a screened hybrid. A quadrupole coupling, as NMR sees it, is C_Q = eQV_zz/h, where V_zz is the largest principal value in size of the electric field gradient at the nucleus, with the atoms at rest and no spin. η is that tensor's asymmetry, from 0 to 1, and near 1 the sign of C_Q means little. Q is 2.85783 for ²H, −25.58 for ¹⁷O, 772 for ¹¹⁵In, 107 for ⁷¹Ga and 122 for ⁶⁷Zn, in mb (Pyykkö, Mol. Phys. 116, 1328, 2018), the last good to 8%. The cores are frozen, so their polarisation is left out. The atoms described are any H, any hydroxyl's O, the nearest metal to any H on metal and, where electrons are trapped, the nearby metal or pair of metals whose spheres gain most s electrons in r²SCAN. Beside an H, those must also match the metals that hold the electrons in our DFT code. If that leaves no O or no metal, the most changed one is added, which is that within 4 Å whose 1s level the defect moves most, up or down. In, Ga and Zn count as bonded to O within 2.65, 2.35 and 2.5 Å, and to H within 2.45, 2.2 and 2.25, and H to O within 1.3.", "film's_making": "The film is modelled by 8 cubic, periodic and stoichiometric cells of 168 atoms, with no surface and no hydrogen of their own. A learned potential cooled each from a melt, at 30 K/ps from 1,900 to 700 K, at no pressure. Most compositions were cooled more slowly, but those like this one then tend to crystallise. r²SCAN relaxed the cells to zero pressure, though a cube keeps a shear stress of about 1 GPa, and aged them: it put a vacancy (neutral, and +2) or a proton at each O, or a hydride beside each metal atom, relaxed, undid that and relaxed again, and kept any form that was over 0.04 eV lower with no O–O or metal–metal bond. A wider search can still find lower ones. A sputtered or ALD film isn't made so, and its structure may differ.", "known_errors": "Against PySCF's r²SCAN with all electrons in 11 small molecules, the gradients at In, Ga and Zn were on average 10 to 12% too small with the usual potentials, and 2 to 4% with semicore ones, which free the next s and p shells. With either they were about 4% too small at O, and 3% too large at H. In four cells of amorphous InGaZnO₄, semicore potentials raised In's by 10%, Ga's by 9% and Zn's by 4%. No value here is corrected for that. In five defects' cells with the usual potentials, a cutoff of 600 eV or four k-points moved an element's in r²SCAN by under 1% on average. No larger cell was tried, and no second code has repeated a film.", "lab_check": "Against seven measured couplings of Zn, Ga and O in crystalline oxides and hydroxides, r²SCAN's median miss was 20%, which misses our bar of 15%, LAK's 20% and HSE06's 18%. r²SCAN's were 20 to 26% too small at three Ga, 43% at the one Zn, and up to 17% too large at three O. With semicore potentials, which we tried afterwards, its median miss was 18%. We found none at In or H, or in a film.", "series": "Quadrupole couplings: added H atoms in amorphous In–Zn oxide (In:Zn = 2:1)", "cell": {"name": "cell 2, site 166, from a later search", "atoms_with_no_defect": "In48 Zn24 O96", "side_Å": 13.0, "film's_density_g/cm³": 6.48}, "charge": "+1", "hydrogen_is": "a hydroxyl", "atoms_within_4_Å_of_the_defect_or_described_below,_by_their_numbers_in_this_cell,_xyz_in_Å": "H 168: 0.00 0.00 0.00; O 112: 0.88 -0.47 0.03; O 78: -1.17 1.20 -0.19; Zn 54: -0.74 1.16 -2.08; In 23: 1.22 -1.27 -1.88; O 103: -0.72 -0.75 -2.44; In 35: 1.15 -1.74 1.66; O 141: -0.75 -2.61 1.31; In 25: -0.21 3.04 0.30; Zn 68: -2.01 -1.40 1.91; Zn 65: 1.90 1.71 1.92; O 158: 2.19 0.69 -2.24; O 166: 2.25 -0.06 2.51; O 97: -2.70 0.29 2.07; O 149: 2.04 2.80 0.31; In 14: -3.23 1.48 0.30; O 105: 0.25 2.60 2.47; O 142: 0.22 3.06 -1.94; In 37: -1.70 1.92 3.00", "about_this_form": ["The film doesn't go back once this defect is undone, so its changes include a lasting rearrangement."], "nuclei": [{"nucleus": "²H of atom 168", "is": "a hydroxyl's H", "neighbours_(and_how_many_O_each_metal_has)": "nearest O at 0.997 and 1.69 Å; its O has In at 2.08 Å (5 O), In at 2.10 Å (5 O)", "C_Q_MHz": {"r²SCAN": 0.199, "LAK": 0.197, "HSE06": 0.2}, "η": {"r²SCAN": 0.11, "LAK": 0.11, "HSE06": 0.11}}, {"nucleus": "¹⁷O of atom 112", "is": "a hydroxyl's O", "neighbours_(and_how_many_O_each_metal_has)": "In at 2.08 Å (5 O), In at 2.10 Å (5 O); H at 0.997 Å", "from_the_defect_Å": 1.0, "in_the_perfect_film": "Zn at 2.07 Å (4 O), Zn at 2.07 Å (4 O), In at 2.10 Å (5 O), In at 2.11 Å (6 O)", "moved_from_there_Å": 0.25, "in_the_perfect_film_in_r²SCAN": {"C_Q_MHz": -3.22, "η": 0.96}, "C_Q_MHz": {"r²SCAN": 5.52, "LAK": 5.31, "HSE06": 5.72}, "η": {"r²SCAN": 0.85, "LAK": 1.0, "HSE06": 0.8}}, {"nucleus": "⁶⁷Zn of atom 68", "is": "the most changed metal within 4 Å", "neighbours": "O at 1.83, 1.85 and 2.01 Å; nearest metal In at 2.82 Å", "from_the_defect_Å": 3.11, "in_the_perfect_film": "O at 1.93, 1.96, 2.07 and 2.13 Å; nearest metal Zn at 2.91 Å", "moved_from_there_Å": 2.11, "in_the_perfect_film_in_r²SCAN": {"C_Q_MHz": -28.5, "η": 0.31}, "C_Q_MHz": {"r²SCAN": 49.2, "LAK": 49.6, "HSE06": 50.3}, "η": {"r²SCAN": 0.79, "LAK": 0.77, "HSE06": 0.86}}], "other_atoms_within_4_Å": {"columns": "the atom (and its neighbours), its distance from the defect in Å, C_Q in MHz in the perfect film in r²SCAN, the same here in r²SCAN, LAK and HSE06, and η here in r²SCAN", "rows": ["O 78 (In2Zn, was In2Zn2) 1.69 -3.16 -3.14 -3.02 -3.28 0.46", "Zn 54 (4 O) 2.50 15.6 23.0 23.4 23.3 0.27", "In 23 (5 O, was 6 O) 2.57 -184 -189 -186 -197 0.16", "O 103 (In2Zn, was In2Zn2) 2.65 -3.39 5.97 5.53 6.21 0.58", "In 35 (5 O) 2.66 213 212 210 224 0.60", "O 141 (In2Zn) 3.02 5.30 5.69 5.37 5.88 0.47", "In 25 (6 O) 3.06 -170 -246 -245 -261 0.63", "Zn 65 (4 O) 3.20 -27.2 -22.5 -22.6 -23.5 0.87", "O 158 (In4) 3.21 1.99 2.17 2.06 2.22 0.37", "O 166 (In3Zn) 3.38 3.32 2.76 2.56 2.95 0.85", "O 97 (In3Zn) 3.42 2.31 -2.71 -2.65 -2.75 0.63", "O 149 (In2Zn2) 3.48 2.42 2.61 2.45 2.65 0.50", "In 14 (5 O) 3.57 303 277 273 294 0.36", "O 105 (In3Zn) 3.60 1.90 2.41 2.22 2.56 0.27", "O 142 (In2Zn2) 3.63 -2.46 2.20 2.12 2.26 0.99", "In 37 (5 O) 3.95 218 252 248 265 0.66"]}, "run_times": ["r²SCAN ground state, with core levels and field gradients, in VASP, 2 runs (168 to 169 atoms): 731 to 858 s each on 16 vCPUs (AMD EPYC).", "LAK ground state, with core levels and field gradients, in VASP (169 atoms): 671 s on 16 vCPUs (Intel Xeon).", "HSE06 ground state, with core levels and field gradients, in VASP (169 atoms): 2,640 s on 16 vCPUs (AMD EPYC)."]}